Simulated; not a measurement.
{"step": "CN* → C* + N*", "face": "NiSi₂(111)", "about": "Part of a network of reactions for the thermal atomic layer deposition of NiSi2 on itself. The slab was cut from the crystal at rev-vdW-DF2's lattice (a = 5.437 Å), and is 10.9 Å thick, with its lowest 50% of atoms held and Si outermost. In rev-vdW-DF2 it had the lowest surface energy of 18 endings of 9 low-index faces that aren't polar, each in its smallest cell, at chemical potentials midway between those of the film's equilibria with its two neighbouring solids. In rev-vdW-DF2's tests of this slab with Cl, CO and an adatom, a finer k-mesh than the energies' moved an energy of adsorption by up to 0.02 eV (2.5%), a wider cell (where the site was the same) by 0.009 eV (1.1%), and more held layers by 0.01 eV (1.2%), where the percentages are of those energies' mean size.", "method": "Plane-wave PAW DFT in our DFT code. rev-vdW-DF2 made the structures and vibrations, from starts that learned potentials proposed, and r²SCAN+rVV10, optB88-vdW and RPBE are single points on those structures. optB88-vdW is close kin to rev-vdW-DF2, so their agreement shows little, and RPBE has no dispersion, so it binds large fragments too weakly. A star marks what is adsorbed. Each fragment is alone in its cell on a clean face, where a film that grows is crowded and rough. Energies are electronic, with no zero-point energy unless they say so. The slab is Ni36Si72, with its lowest 54 atoms held, in a cell of 1.15 nm² by 25 Å, with a dipole correction. Its k-mesh is 2×2 shifted for structures and 3×3 shifted for energies, which are extrapolated from a Gaussian smearing of 0.2 eV. Each energy had a search for lower electronic states. rev-vdW-DF2's also tested for a magnet, and the other methods have spin only where it found one. Wavenumbers are with the slab held still, so by the reduced mass the stretch of a bond to one of its atoms is too low, by up to about half where that atom is much the lighter. Reactants and products are each at their lowest found, and apart, from runs that aren't among those timed here. Atoms count as bonded within 1.22 times the sum of their covalent radii plus 0.1 Å, and hollows of different stacking aren't told apart.", "search": "The learned potential PET-MAD began 18 scans and 40 guesses with the bonds half made, and refined the lowest, which it also tried at 24 other places. Another learned potential climbed from 32 copies of the lowest tops. DFT tried 2 of the lowest paths, and a lower one may exist. Moves between sites and conformers are taken to be faster than the step. One calculator jumped between all these structures, which is the likely cause of any warning on its trajectory's energy.", "known_errors": ["Against 15 barriers of small molecules on Ru, Rh, Ir and NiAl, derived from measurements (three are those of functionals that match molecular beams, one of them RPBE), the mean absolute error was 0.41 eV (46% of the mean size) in rev-vdW-DF2, 0.50 (55%) in r²SCAN+rVV10, 0.35 (39%) in optB88-vdW and 0.16 (18%) in RPBE. On average rev-vdW-DF2 put the 7 from the gas 0.56 eV (77%) too low, the 5 splittings on the surface 0.29 eV (31%) too low and the 3 recombinations 0.28 eV (22%) too high. In rev-vdW-DF2, 29 differences between them of over 0.2 eV (0.87 on average) were 58% off, and 86% had the right sign. So rev-vdW-DF2 missed our pass mark (0.2 eV and 25%, with differences under 50% off and 85% right in sign). RPBE met it. Trends between faces are barely tested. No measured case had a halogen, a precursor or a large ligand, or was on Mo or a silicide.", "A random 162 steps were searched again on PET-MAD alone, about three times as hard and from another seed. In rev-vdW-DF2 its top was over 0.1 eV lower (about 14% of a typical barrier) in 24, and that much higher in 11. Only 10 of the lower ones were converged saddles that lead to the products, and those were at most 0.5 eV lower.", "As a test of the program alone, VASP made r²SCAN+rVV10 single points on the same structures for 1099 steps of smaller fragments without spin. Its barriers differed from our DFT code's by a mean 0.004 eV (0.6% of their mean size), and by at most 0.03."], "outcome": "The top is a saddle that was converged on DFT's forces, with a negative curvature along its mode. DFT relaxations from its two sides gave the structures before and after it. Those could stop at 0.05 eV/Å, so either may be a shelf and no true minimum.", "top_above_the_reactants_eV": {"rev-vdW-DF2": 2.81, "r²SCAN+rVV10": 3.2, "optB88-vdW": 2.78, "RPBE": 3.2, "range": "0.42 eV, 14% of their mean size (0.42 eV without RPBE)"}, "reaction_energy_eV": {"rev-vdW-DF2": 1.98, "r²SCAN+rVV10": 2.58, "optB88-vdW": 1.84, "RPBE": 2.2, "range": "0.74 eV, 34% of their mean size (0.74 eV without RPBE)", "signs": "agree"}, "rates": {"about": "By transition-state theory, at kT/h over the highest in free energy of the top and the two sides, with no tunnelling, diffusion or count of equivalent paths. Where two fragments meet, a constant is per site, and is to be multiplied by both coverages. The adsorbate's atoms vibrate harmonically on a rigid slab, with imaginary modes and those under 50 cm⁻¹ raised to that, which understates the entropy of what is loosely bound.", "°C": [200, 300, 400], "forward": {"rev-vdW-DF2_zero_point_change_to_the_top_eV": -0.05, "rev-vdW-DF2_prefactor_over_the_top_at_300_°C_per_s": "2.1e+11", "log10_rate_constant_per_s": {"rev-vdW-DF2": [-18.1, -13.0, -9.4], "r²SCAN+rVV10": [-22.3, -16.4, -12.3], "optB88-vdW": [-17.8, -12.7, -9.1], "RPBE": [-22.2, -16.4, -12.3], "range": [4.5, 3.7, 3.2], "range_without_RPBE": [4.5, 3.7, 3.2]}}, "backward": {"rev-vdW-DF2_zero_point_change_to_the_top_eV": -0.02, "rev-vdW-DF2_prefactor_over_the_top_at_300_°C_per_s": "8.0e+12", "log10_rate_constant_per_s": {"rev-vdW-DF2": [4.3, 5.8, 6.9], "r²SCAN+rVV10": [6.5, 7.7, 8.5], "optB88-vdW": [3.1, 4.8, 6.0], "RPBE": [2.4, 4.3, 5.6], "range": [4.1, 3.4, 2.9], "range_without_RPBE": [3.4, 2.9, 2.5]}}}, "in_rev-vdW-DF2": {"apart": {"CN*": "C to 1 Si", "C*": "C to 1 Ni and 3 Si", "N*": "N to 1 Ni and 2 Si"}, "along_the_path": {"before": {"eV_against_the_top_on_the_structures_mesh": -1.79, "parting_C1–N2_Å": 1.28, "bonded": "C to 1 Ni and 2 Si; N to 1 Ni and 1 Si"}, "top": {"eV_against_the_top_on_the_structures_mesh": 0.0, "parting_C1–N2_Å": 2.02, "bonded": "C to 1 Ni and 3 Si; N to 1 Ni and 2 Si"}, "after": {"eV_against_the_top_on_the_structures_mesh": -1.04, "parting_C1–N2_Å": 2.72, "bonded": "C to 2 Ni and 3 Si; N to 1 Ni and 2 Si"}}, "at_the_top": {"bonds_to_the_slab_Å": {"C1–Si(s)": [1.88, 1.9, 2.37], "C1–Ni(s)": [1.96], "N2–Si(s)": [1.76, 1.79], "N2–Ni(s)": [2.09]}, "bader_charge_e": -3.08, "bader_charges_e": {"C1": -1.42, "N2": -1.65}, "work_function_eV": {"clean": 4.74, "with_it": 4.79}, "d_band_centre_of_the_bonded_atoms_when_clean_eV": -2.67, "largest_move_of_a_slab_atom_Å": 1.12, "wavenumbers_cm-1": "376i 291 424 462 656 689", "structure_Å": "C1 0.00 0.00 0.69; N2 1.89 -0.59 1.05; Si(s) -0.96 0.65 -1.38; Ni(s) 1.07 -0.52 -0.87; Si(s) 1.51 1.14 0.84; Si(s) -1.00 -1.50 0.18; Si(s) 2.99 -1.63 0.15"}}, "notes_on_the_results": {"doubts": ["The top moves an atom of the slab by 1.12 Å, so it doesn't simply lie on the face as that was cut.", "The minimum just after the top lies 0.35 eV below the products apart, so the way back from there is that much higher."]}, "run_times": ["a search for a fragment's poses with the learned potential PET-MAD (110 atoms): 268 s on 16 vCPUs (AMD EPYC).", "a search for a step's saddles with the learned potential PET-MAD (110 atoms): 1,104 s on 16 vCPUs (AMD EPYC).", "rev-vdW-DF2 search for a saddle and its ends in our DFT code, with the learned potential PET-MAD choosing the steps (110 atoms): 949 s on 16 vCPUs (AMD EPYC).", "rev-vdW-DF2 relaxation of a slab in our DFT code (108 atoms): 33 s on 16 vCPUs (AMD EPYC).", "rev-vdW-DF2 single point on a slab in our DFT code, with a search for lower electronic states, 3 runs (108 to 110 atoms): 17 to 314 s each on 16 vCPUs (AMD EPYC).", "r²SCAN+rVV10 single point on a slab in our DFT code, with a search for lower electronic states, 2 runs (108 to 110 atoms): 141 to 153 s each on 16 vCPUs (AMD EPYC).", "optB88-vdW single point on a slab in our DFT code, with a search for lower electronic states, 2 runs (108 to 110 atoms): 29 to 77 s each on 16 vCPUs (AMD EPYC).", "RPBE single point on a slab in our DFT code, with a search for lower electronic states, 2 runs (108 to 110 atoms): 29 to 36 s each on 16 vCPUs (AMD EPYC).", "searches for saddles and their ends with a learned potential, and not DFT (110 atoms): 25 s on one shared H100.", "rev-vdW-DF2 force constants of an adsorbate by finite differences in our DFT code (110 atoms): 170 s on 16 vCPUs (AMD EPYC)."]}